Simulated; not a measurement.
{"material": "TiSi on Ga₂AsP(110)", "family": "semiconductors under one contact", "design": {"semiconductor": "Ga2AsP", "face": "(110)", "contact": "TiSi"}, "name": "TiSi on Ga₂AsP(110)", "semiconductor": "Ga2AsP", "semiconductor_face": "(110)", "contact": "TiSi", "contact_structure": "FeB type", "contact_space_group": "Pnma", "spin": "none, so any magnetic order is left out", "terminating_element": null, "segregated_element": null, "method": "Periodic cells of alternating semiconductor and contact, each with two interfaces and its own orientation of the contact, which takes the strain. The learned potential PET-MAD chose each cell's endings and arrangement. Our DFT code then relaxed all but the semiconductor's middle in r²SCAN (PAW, 480 eV). A barrier joins r²SCAN's Fermi level to the bulk's HSE06 band edges through the electrostatic potential in that middle, with spin–orbit coupling in the valence edge. It and the interface energy are means of the cell's two interfaces. The interface energy is against the bulk semiconductor and the strained contact, whose strain energy is the learned potential's, at the chemical potentials given, which are in the middle of any range that is left free, and against the pure element for any added atoms. That with no reservoir has each cell at the potentials that favour it least, of those that the two crystals allow with the difference between the two mixed elements held as given. A relaxation has settled once its forces are under 0.12 eV/Å and the next step promises under 0.03 eV, or once they are under 0.35 eV/Å and two steps have gained under 0.03 eV.", "check_against_measurements": {"summary": "The calculated electron barriers were compared with 84 published values, for cleanly laid metals and a few silicides on 16 semiconductors, and their difference between two semiconductors under one contact was 0.42 eV off (root mean square), or 0.38 eV without two partly finished cases. Diamond, SiC, GaN and ZnO were then set aside, as their barriers had been 0.6 to 1.2 eV off in separate checks of changing the contact, and on the other eleven it was 0.30 eV off, against 0.58 eV for predicting none, with barriers that were 0.16 eV too low on average, and nearly 0.4 eV on ZnS, ZnTe and CdTe. The difference between two contacts on one III–V crystal was worse than predicting none, and so was that between two nitrides or other such compounds on Si or Ge. On Ge, counting a later comparison, six of the seven contacts that were calculated under 0.35 eV measure 0.49 to 0.60. The ordered alloys, InAs, GaSb, AlSb, AlP, BP, BAs, BeTe, CdSe, the polar faces of CdS, compound contacts on any of these but Si and Ge, hole barriers, interface energies and the effect of changing the face are unchecked.", "properties": {"electron barrier": {"bar": "missed, with an error in a change of 0.42 eV, against a bar of 0.40 and 1.50 for predicting no change, once two partly finished cases are counted", "least_change_taken_as_resolved": "0.45 eV"}}, "failed": {"a barrier's change between two contacts on one III–V crystal": "an error in a change of 0.22 eV, against a bar of 0.40 and 0.17 for predicting no change", "a barrier's change between two nitrides or other such compounds on Si or Ge": "an error in a change of 0.36 eV, against a bar of 0.40 and 0.26 for predicting no change"}}, "notes": ["arsenic's chemical potential is against its layers as r²SCAN relaxed them, which lie much further apart than in grey arsenic", "every interface is clean and at 0 K; the search lets the outer 3 to 4 Å of each crystal mix, which for a reactive metal can take up most or all of the contact, as that may be only 11 Å thick", "the search is short and can miss the lowest arrangement, and the barriers have no image lowering or band bending", "the k-mesh is shifted to leave out the zone's centre, so states at a band's very edge aren't sampled; a negative barrier means that the Fermi level lies in the band, and its size is rough", "VASP supplied the band edges' small steps from the k-mesh to the true extrema, and the spin–orbit shift", "the two mixed elements' chemical potentials differ as the energies of formation of GaAs and GaP do, or as nearly as the contact allows", "Ga₂AsP is an ordered crystal, which stands for the alloy with equal parts"], "caution": "Some of these results are doubtful; see the notes after them.", "electron_barrier_eV": 0.85, "hole_barrier_eV": 0.96, "hse06_band_gap_eV": 1.81, "interface_energy_J_per_m2": 1.3, "interface_energy_with_no_reservoir_J_per_m2": 1.91, "values_are": "means over the cells", "cells_without_a_result": 0, "barrier_standard_error_eV": 0.08, "barrier_standard_error_is": "from the 0.14 eV by which such a contact's cells usually scatter", "chemical_potentials_against_the_elements_eV": {"Ga": -0.44, "As": -0.44, "P": -0.59, "Ti": -0.8, "Si": -0.8}, "cells": [{"contact_face": "(100)", "contact_strains_percent": [-3.5, -6.3], "area_angstrom2": 65.6, "formula": "As23Ga44P24Si24Ti33", "electron_barrier_eV": 0.83, "hole_barrier_eV": 0.98, "interface_energy_J_per_m2": 1.09, "rough_electron_barriers_at_the_semiconductors_upper_and_lower_faces_from_the_field_in_its_middle_eV": [0.91, 0.75], "k_mesh": [4, 4, 1], "largest_force_eV_per_angstrom": 0.087, "relaxation_settled": true, "thickest_mixed_layer_angstrom": 1.3, "contact_atoms": 57, "contact_atoms_over_3.6_angstrom_from_the_semiconductors": 36, "structure_from_the_learned_potential": {"lattice_angstrom": [[3.93, 5.561, 0.0], [-7.861, 5.561, 0.0], [1.917, 2.353, 42.088]], "species": ["Si", "Si", "Si", "Si", "Si", "Si", "Si", "Si", "Ti", "Ti", "Ti", "Ti", "Ti", "Ti", "Ti", "Ti", "P", "As", "P", "P", "Ga", "Ga", "Ga", "As", "Ga", "As", "Ga", "As", "P", "P", "P", "Ga", "Ga", "Ga", "Ga", "Ga", "Ga", "As", "As", "As", "Ga", "P", "Ga", "P", "Ga", "P", "As", "Ga", "As", "Ga", "As", "Ga", "Ga", "P", "Ga", "P", "Ga", "P", "As", "Ga", "As", "Ga", "As", "Ga", "Ga", "P", "Ga", "P", "Ga", "P", "As", "Ga", "As", "Ga", "As", "Ga", "Ga", "P", "Ga", "P", "Ga", "P", "As", "As", "As", "Ga", "Ga", "Ga", "Ga", "Ga", "Ga", "P", "P", "P", "As", "Ga", "Ga", "As", "As", "Ga", "Ti", "Ga", "Ga", "As", "P", "P", "Ga", "P", "Ti", "Ti", "Ti", "Ti", "Ti", "Ti", "Ti", "Ti", "Si", "Si", "Si", "Si", "Si", "Si", "Si", "Si", "Ti", "Ti", "Ti", "Ti", "Ti", "Ti", "Ti", "Ti", "Si", "Si", "Si", "Si", "Si", "Si", "Si", "Si", "Ti", "Ti", "Ti", "Ti", "Ti", "Ti", "Ti", "Ti"], "cartesian_positions_angstrom": [[1.098, 2.571, -17.77], [3.058, 5.359, -17.751], [-2.816, 5.372, -17.662], [-0.843, 8.151, -17.66], [-3.047, 7.634, -17.192], [-1.08, 2.043, -17.183], [0.86, 4.786, -17.159], [-5.018, 4.847, -17.143], [-4.932, 8.904, -16.207], [-6.878, 6.174, -16.175], [-0.973, 6.156, -16.138], [-2.928, 3.361, -16.145], [1.987, 6.102, -15.403], [-3.976, 6.286, -15.346], [-2.008, 8.936, -15.347], [0.024, 3.248, -15.276], [-5.882, 7.538, -14.344], [-3.965, 10.32, -14.338], [-1.984, 2.367, -13.901], [-2.046, 6.926, -13.83], [-3.562, 4.292, -13.8], [-0.02, 5.625, -13.705], [-5.897, 8.276, -12.012], [-3.903, 9.677, -11.921], [-1.995, 8.15, -11.771], [0.066, 4.257, -11.71], [-1.912, 2.842, -11.582], [-3.988, 4.045, -11.498], [-5.915, 6.994, -9.954], [2.028, 6.925, -9.777], [-1.975, 6.896, -9.784], [-3.893, 11.152, -9.9], [0.045, 5.641, -9.737], [-3.983, 5.668, -9.725], [-5.898, 8.294, -7.917], [-1.963, 8.279, -7.844], [-1.946, 2.743, -7.834], [-3.916, 9.717, -7.922], [-3.939, 4.158, -7.829], [0.014, 4.171, -7.826], [-3.936, 5.606, -5.875], [-1.969, 6.942, -5.888], [0.005, 0.033, -5.916], [-5.894, 6.953, -5.934], [0.007, 5.617, -5.869], [1.973, 6.948, -5.891], [-3.93, 4.171, -3.931], [-1.965, 8.293, -3.931], [-3.93, 9.732, -3.931], [-5.896, 8.293, -3.931], [0.0, 4.171, -3.931], [-1.965, 2.732, -3.931], [-3.93, 5.61, -1.965], [-1.965, 6.951, -1.965], [0.0, 0.049, -1.965], [-5.896, 6.951, -1.965], [0.0, 5.61, -1.965], [1.965, 6.951, -1.965], [-3.93, 4.171, 0.0], [-1.965, 8.293, 0.0], [-3.93, 9.732, 0.0], [-5.896, 8.293, 0.0], [0.0, 4.171, 0.0], [-1.965, 2.732, 0.0], [-3.93, 5.61, 1.965], [-1.965, 6.951, 1.965], [0.0, 0.049, 1.965], [-5.896, 6.951, 1.965], [0.0, 5.61, 1.965], [1.965, 6.951, 1.965], [-3.93, 4.171, 3.931], [-1.965, 8.293, 3.931], [-3.93, 9.732, 3.931], [-5.896, 8.293, 3.931], [0.0, 4.171, 3.931], [-1.965, 2.732, 3.931], [-3.937, 5.611, 5.886], [-1.965, 6.94, 5.887], [-0.004, 0.037, 5.893], [-5.904, 6.949, 5.91], [-0.001, 5.591, 5.907], [1.961, 6.938, 5.884], [-3.935, 4.163, 7.85], [-3.936, 9.72, 7.866], [-0.005, 4.145, 7.894], [-1.966, 8.288, 7.836], [-1.974, 2.718, 7.835], [-5.9, 8.281, 7.887], [-3.939, 5.632, 9.777], [-3.948, 11.186, 9.802], [0.002, 5.582, 9.852], [-1.941, 6.928, 9.799], [1.945, 6.952, 9.808], [-5.919, 6.953, 9.886], [-3.946, 9.653, 11.707], [-1.946, 8.363, 11.683], [-1.98, 2.765, 11.76], [-3.938, 4.328, 11.842], [-0.056, 4.199, 11.928], [-5.955, 8.253, 11.909], [0.109, 7.306, 13.35], [-3.997, 5.663, 13.912], [-3.344, 10.29, 13.953], [1.983, 5.632, 14.032], [-6.036, 7.08, 14.029], [-1.866, 8.319, 14.308], [-0.385, 4.8, 14.384], [-1.993, 2.514, 14.73], [1.962, 3.574, 15.646], [-0.097, 0.968, 15.655], [-1.978, 6.387, 15.708], [-3.93, 3.542, 15.733], [-4.92, 6.401, 16.386], [-2.943, 9.157, 16.405], [0.946, 6.374, 16.442], [-1.01, 3.583, 16.61], [3.064, 4.918, 17.472], [1.076, 2.146, 17.519], [-2.876, 4.932, 17.537], [-0.892, 7.686, 17.548], [-5.081, 4.406, 18.0], [-3.117, 7.19, 18.004], [0.869, 4.405, 18.053], [-1.136, 1.584, 18.09], [-1.031, 5.703, 19.061], [-4.948, 8.499, 19.046], [-2.999, 2.934, 19.066], [-6.921, 5.708, 19.041], [-2.016, 8.498, 19.937], [1.911, 5.707, 19.971], [-3.986, 5.718, 19.937], [-0.051, 2.943, 19.946], [-0.151, 7.174, 20.939], [-4.064, 9.951, 20.92], [-2.121, 4.4, 20.942], [-6.036, 7.171, 20.91], [-3.852, 7.713, 21.496], [0.059, 4.934, 21.518], [-5.815, 4.935, 21.502], [-1.898, 2.16, 21.511], [-1.985, 6.396, 22.508], [1.939, 3.606, 22.457], [-3.948, 3.613, 22.505], [-0.025, 0.83, 22.458], [-2.963, 9.168, 23.374], [0.943, 6.399, 23.386], [-4.924, 6.403, 23.371], [-1.02, 3.605, 23.406]]}, "structure_relaxed_in_r2scan": {"lattice_angstrom": [[3.93, 5.561, 0.0], [-7.861, 5.561, 0.0], [1.906, 2.373, 42.104]], "species": ["Si", "Si", "Si", "Si", "Si", "Si", "Si", "Si", "Ti", "Ti", "Ti", "Ti", "Ti", "Ti", "Ti", "Ti", "P", "As", "P", "P", "Ga", "Ga", "Ga", "As", "Ga", "As", "Ga", "As", "P", "P", "P", "Ga", "Ga", "Ga", "Ga", "Ga", "Ga", "As", "As", "As", "Ga", "P", "Ga", "P", "Ga", "P", "As", "Ga", "As", "Ga", "As", "Ga", "Ga", "P", "Ga", "P", "Ga", "P", "As", "Ga", "As", "Ga", "As", "Ga", "Ga", "P", "Ga", "P", "Ga", "P", "As", "Ga", "As", "Ga", "As", "Ga", "Ga", "P", "Ga", "P", "Ga", "P", "As", "As", "As", "Ga", "Ga", "Ga", "Ga", "Ga", "Ga", "P", "P", "P", "As", "Ga", "Ga", "As", "As", "Ga", "Ti", "Ga", "Ga", "As", "P", "P", "Ga", "P", "Ti", "Ti", "Ti", "Ti", "Ti", "Ti", "Ti", "Ti", "Si", "Si", "Si", "Si", "Si", "Si", "Si", "Si", "Ti", "Ti", "Ti", "Ti", "Ti", "Ti", "Ti", "Ti", "Si", "Si", "Si", "Si", "Si", "Si", "Si", "Si", "Ti", "Ti", "Ti", "Ti", "Ti", "Ti", "Ti", "Ti"], "cartesian_positions_angstrom": [[1.101, 2.555, -17.781], [3.063, 5.335, -17.773], [-2.826, 5.346, -17.648], [-0.844, 8.128, -17.644], [-3.053, 7.615, -17.198], [-1.072, 2.014, -17.219], [0.871, 4.762, -17.161], [-5.029, 4.837, -17.133], [-4.924, 8.888, -16.204], [-6.89, 6.17, -16.161], [-0.989, 6.124, -16.12], [-2.92, 3.326, -16.148], [2.005, 6.108, -15.44], [-4.0, 6.307, -15.331], [-2.033, 8.918, -15.344], [-0.034, 3.218, -15.278], [-5.917, 7.545, -14.326], [-3.999, 10.325, -14.31], [-2.021, 2.279, -13.852], [-2.069, 6.965, -13.808], [-3.465, 4.269, -13.86], [-0.019, 5.675, -13.726], [-5.903, 8.284, -12.003], [-3.896, 9.678, -11.907], [-1.969, 8.176, -11.762], [0.06, 4.262, -11.729], [-1.92, 2.843, -11.563], [-3.976, 4.103, -11.544], [-5.911, 7.001, -9.935], [2.027, 6.933, -9.75], [-1.966, 6.918, -9.768], [-3.895, 11.164, -9.905], [0.041, 5.647, -9.761], [-3.972, 5.678, -9.746], [-5.901, 8.299, -7.916], [-1.959, 8.289, -7.84], [-1.943, 2.752, -7.827], [-3.916, 9.727, -7.922], [-3.933, 4.174, -7.836], [0.016, 4.188, -7.832], [-3.934, 5.61, -5.882], [-1.966, 6.949, -5.882], [0.005, 0.036, -5.922], [-5.894, 6.96, -5.924], [0.007, 5.619, -5.876], [1.974, 6.954, -5.883], [-3.93, 4.171, -3.931], [-1.965, 8.293, -3.931], [-3.93, 9.732, -3.931], [-5.896, 8.293, -3.931], [0.0, 4.171, -3.931], [-1.965, 2.732, -3.931], [-3.93, 5.61, -1.965], [-1.965, 6.951, -1.965], [0.0, 0.049, -1.965], [-5.896, 6.951, -1.965], [0.0, 5.61, -1.965], [1.965, 6.951, -1.965], [-3.93, 4.171, 0.0], [-1.965, 8.293, 0.0], [-3.93, 9.732, 0.0], [-5.896, 8.293, 0.0], [0.0, 4.171, 0.0], [-1.965, 2.732, 0.0], [-3.93, 5.61, 1.965], [-1.965, 6.951, 1.965], [0.0, 0.049, 1.965], [-5.896, 6.951, 1.965], [0.0, 5.61, 1.965], [1.965, 6.951, 1.965], [-3.93, 4.171, 3.931], [-1.965, 8.293, 3.931], [-3.93, 9.732, 3.931], [-5.896, 8.293, 3.931], [0.0, 4.171, 3.931], [-1.965, 2.732, 3.931], [-3.931, 5.613, 5.892], [-1.96, 6.949, 5.88], [0.002, 0.044, 5.899], [-5.894, 6.956, 5.903], [0.001, 5.596, 5.911], [1.964, 6.945, 5.879], [-3.92, 4.178, 7.853], [-3.927, 9.735, 7.864], [0.0, 4.152, 7.885], [-1.955, 8.303, 7.83], [-1.968, 2.716, 7.843], [-5.892, 8.288, 7.885], [-3.924, 5.651, 9.789], [-3.931, 11.198, 9.815], [0.007, 5.586, 9.858], [-1.924, 6.941, 9.768], [1.954, 6.951, 9.8], [-5.902, 6.972, 9.869], [-3.887, 9.681, 11.711], [-1.879, 8.375, 11.66], [-1.964, 2.733, 11.789], [-3.874, 4.363, 11.851], [-0.052, 4.189, 11.914], [-5.915, 8.283, 11.904], [0.075, 7.27, 13.36], [-3.936, 5.707, 13.922], [-3.286, 10.337, 13.981], [2.001, 5.555, 14.011], [-5.997, 7.123, 14.036], [-1.921, 8.261, 14.264], [-0.376, 4.784, 14.39], [-2.028, 2.558, 14.702], [1.937, 3.574, 15.654], [-0.113, 0.991, 15.644], [-1.952, 6.399, 15.721], [-3.997, 3.552, 15.714], [-4.931, 6.374, 16.346], [-2.942, 9.152, 16.377], [0.929, 6.37, 16.389], [-1.031, 3.58, 16.607], [3.059, 4.916, 17.47], [1.054, 2.144, 17.515], [-2.891, 4.921, 17.526], [-0.891, 7.686, 17.563], [-5.107, 4.412, 17.999], [-3.131, 7.187, 17.992], [0.853, 4.412, 18.055], [-1.167, 1.581, 18.09], [-1.048, 5.705, 19.075], [-4.958, 8.494, 19.043], [-3.011, 2.945, 19.096], [-6.937, 5.712, 19.046], [-2.025, 8.49, 19.932], [1.908, 5.7, 19.993], [-3.989, 5.714, 19.928], [-0.06, 2.935, 19.961], [-0.167, 7.173, 20.956], [-4.07, 9.944, 20.921], [-2.133, 4.404, 20.961], [-6.041, 7.165, 20.917], [-3.85, 7.7, 21.499], [0.054, 4.928, 21.525], [-5.814, 4.924, 21.496], [-1.908, 2.156, 21.521], [-1.99, 6.39, 22.529], [1.936, 3.604, 22.457], [-3.954, 3.609, 22.522], [-0.034, 0.829, 22.46], [-2.969, 9.17, 23.378], [0.922, 6.403, 23.405], [-4.925, 6.388, 23.374], [-1.038, 3.606, 23.411]]}}, {"contact_face": "(101)", "contact_strains_percent": [2.1, -4.1], "area_angstrom2": 87.4, "formula": "As29Ga56P28Si39Ti46", "electron_barrier_eV": 0.93, "hole_barrier_eV": 0.88, "interface_energy_J_per_m2": 1.32, "rough_electron_barriers_at_the_semiconductors_upper_and_lower_faces_from_the_field_in_its_middle_eV": [0.87, 0.99], "k_mesh": [4, 2, 1], "largest_force_eV_per_angstrom": 0.098, "relaxation_settled": true, "thickest_mixed_layer_angstrom": 1.3, "contact_atoms": 85, "contact_atoms_over_3.6_angstrom_from_the_semiconductors": 54, "structure_from_the_learned_potential": {"lattice_angstrom": [[7.861, 0.0, 0.0], [0.0, 11.122, 0.0], [1.74, 2.941, 42.064]], "species": ["Ti", "Ti", "Si", "Ti", "Si", "Si", "Si", "Si", "Si", "Si", "Si", "Si", "Si", "Si", "Si", "Ti", "Ti", "Ti", "Ti", "Ti", "Ti", "Ti", "Ti", "Ti", "P", "P", "Ga", "Ga", "P", "P", "Ga", "Ga", "Ga", "As", "As", "Ga", "Ga", "As", "Ga", "As", "P", "P", "P", "Ga", "Ga", "P", "Ga", "Ga", "Ga", "Ga", "Ga", "Ga", "As", "As", "As", "As", "Ga", "P", "Ga", "P", "Ga", "P", "Ga", "P", "As", "Ga", "As", "Ga", "As", "Ga", "As", "Ga", "Ga", "P", "Ga", "P", "Ga", "P", "Ga", "P", "As", "Ga", "As", "Ga", "As", "Ga", "As", "Ga", "Ga", "P", "Ga", "P", "Ga", "P", "Ga", "P", "As", "Ga", "As", "Ga", "As", "Ga", "As", "Ga", "Ga", "P", "Ga", "P", "Ga", "P", "Ga", "P", "As", "As", "As", "Ga", "As", "Ga", "Ga", "Ga", "Ga", "Ga", "Ga", "P", "Ga", "P", "P", "P", "Ga", "Ga", "As", "Ga", "Ti", "Ga", "As", "As", "Si", "As", "As", "Si", "Si", "Ti", "Ti", "Ti", "Ti", "Ti", "Ti", "Ti", "Ti", "Ti", "Ti", "Ti", "Ti", "Si", "Si", "Si", "Si", "Si", "Si", "Si", "Si", "Si", "Si", "Si", "Si", "Ti", "Ti", "Ti", "Ti", "Ti", "Ti", "Ti", "Ti", "Ti", "Ti", "Ti", "Ti", "Si", "Si", "Si", "Si", "Si", "Si", "Si", "Si", "Si", "Si", "Si", "Si", "Ti", "Ti", "Ti", "Ti", "Ti", "Ti", "Ti", "Ti", "Ti"], "cartesian_positions_angstrom": [[5.308, 8.466, -18.131], [5.296, 1.102, -18.12], [7.059, 10.327, -18.091], [5.311, 4.783, -18.084], [7.082, 2.94, -18.064], [7.09, 6.625, -18.038], [2.687, 1.088, -17.73], [2.65, 8.485, -17.721], [2.65, 4.795, -17.638], [3.973, 10.326, -16.99], [3.961, 6.639, -16.933], [3.951, 2.988, -16.866], [7.466, 1.062, -16.658], [7.496, 8.484, -16.566], [7.501, 4.762, -16.488], [1.343, 10.36, -16.535], [1.352, 2.885, -16.443], [1.373, 6.662, -16.401], [6.063, 2.851, -15.583], [6.065, 10.324, -15.581], [6.018, 6.65, -15.571], [3.658, 1.067, -15.314], [3.533, 8.485, -15.26], [3.505, 4.936, -15.037], [1.634, 1.726, -14.133], [5.635, 8.425, -13.989], [0.13, 6.029, -13.954], [0.115, 11.041, -13.926], [2.302, 6.868, -13.839], [5.69, 1.18, -13.771], [5.744, 4.808, -13.703], [3.983, 10.472, -13.507], [1.902, 2.768, -12.03], [7.727, 4.226, -11.991], [3.93, 4.186, -12.016], [5.778, 2.547, -11.769], [2.015, 8.166, -11.744], [0.189, 9.788, -11.778], [6.012, 8.494, -11.654], [3.919, 9.64, -11.327], [1.954, 1.537, -9.899], [5.913, 6.925, -9.883], [1.945, 6.832, -9.816], [3.948, 5.562, -9.94], [7.817, 5.538, -9.885], [5.939, 1.345, -9.756], [0.1, 11.181, -9.803], [3.876, 11.307, -9.637], [5.896, 8.296, -7.894], [1.964, 8.251, -7.862], [1.971, 2.791, -7.874], [5.913, 2.728, -7.829], [3.964, 4.179, -7.91], [7.849, 4.176, -7.87], [0.023, 9.718, -7.865], [3.91, 9.729, -7.798], [7.871, 0.042, -5.894], [5.897, 6.961, -5.914], [7.856, 5.614, -5.895], [5.897, 1.377, -5.886], [3.922, 0.055, -5.858], [1.97, 6.934, -5.893], [3.942, 5.603, -5.91], [1.966, 1.406, -5.92], [7.861, 9.732, -3.931], [5.896, 8.293, -3.931], [7.861, 4.171, -3.931], [5.896, 2.732, -3.931], [3.93, 9.732, -3.931], [1.965, 8.293, -3.931], [3.93, 4.171, -3.931], [1.965, 2.732, -3.931], [7.861, 0.049, -1.965], [5.896, 6.951, -1.965], [7.861, 5.61, -1.965], [5.896, 1.39, -1.965], [3.93, 0.049, -1.965], [1.965, 6.951, -1.965], [3.93, 5.61, -1.965], [1.965, 1.39, -1.965], [7.861, 9.732, 0.0], [5.896, 8.293, 0.0], [7.861, 4.171, 0.0], [5.896, 2.732, 0.0], [3.93, 9.732, 0.0], [1.965, 8.293, 0.0], [3.93, 4.171, 0.0], [1.965, 2.732, 0.0], [7.861, 0.049, 1.965], [5.896, 6.951, 1.965], [7.861, 5.61, 1.965], [5.896, 1.39, 1.965], [3.93, 0.049, 1.965], [1.965, 6.951, 1.965], [3.93, 5.61, 1.965], [1.965, 1.39, 1.965], [7.861, 9.732, 3.931], [5.896, 8.293, 3.931], [7.861, 4.171, 3.931], [5.896, 2.732, 3.931], [3.93, 9.732, 3.931], [1.965, 8.293, 3.931], [3.93, 4.171, 3.931], [1.965, 2.732, 3.931], [7.868, 0.01, 5.901], [5.889, 7.02, 5.948], [7.838, 5.663, 5.863], [5.878, 1.311, 5.861], [3.902, -0.024, 5.951], [1.975, 6.955, 5.89], [3.957, 5.635, 5.878], [1.963, 1.354, 5.86], [-0.015, 4.168, 7.771], [3.949, 4.16, 7.8], [0.024, 9.732, 7.919], [5.907, 2.737, 7.711], [3.879, 9.723, 8.049], [1.961, 2.753, 7.747], [1.923, 8.206, 7.908], [5.887, 8.334, 7.981], [0.248, 11.393, 9.694], [3.862, 0.389, 9.784], [3.89, 5.448, 9.858], [1.809, 6.672, 9.776], [7.581, 5.257, 9.926], [6.032, 1.483, 9.798], [5.83, 6.889, 9.903], [1.998, 1.788, 9.85], [6.314, 3.425, 11.373], [2.223, 8.03, 11.594], [0.212, 9.89, 11.71], [3.623, 4.093, 11.919], [6.04, 0.316, 12.082], [6.332, 7.545, 12.148], [3.341, 0.486, 12.352], [4.864, 9.371, 13.108], [4.833, 2.304, 13.173], [4.784, 5.907, 13.33], [0.395, 4.084, 13.451], [0.456, 0.426, 13.447], [0.55, 7.609, 13.557], [2.197, 2.365, 13.609], [2.227, 9.582, 13.596], [2.234, 5.785, 13.702], [6.917, 2.173, 14.555], [6.981, 9.595, 14.569], [6.935, 5.862, 14.668], [4.346, 0.285, 14.904], [4.319, 4.005, 15.01], [4.316, 7.745, 15.05], [1.194, 0.326, 15.926], [1.206, 4.01, 16.009], [1.216, 7.718, 16.008], [2.967, 2.148, 16.036], [2.945, 9.598, 16.056], [2.952, 5.865, 16.12], [6.437, 0.308, 16.324], [6.45, 7.736, 16.366], [6.432, 4.012, 16.38], [7.725, 5.867, 17.187], [7.737, 9.593, 17.146], [7.722, 2.157, 17.149], [3.351, 7.737, 17.543], [3.35, 0.312, 17.5], [3.351, 4.001, 17.535], [5.119, 5.877, 17.594], [5.118, 9.586, 17.564], [5.116, 2.148, 17.567], [1.945, 5.872, 18.617], [1.942, 9.586, 18.6], [1.936, 2.15, 18.592], [7.282, 7.736, 18.934], [7.271, 0.308, 18.915], [7.275, 4.007, 18.937], [4.123, 7.727, 19.977], [4.113, 0.304, 19.952], [4.117, 4.017, 19.97], [5.886, 5.876, 20.036], [5.882, 9.578, 20.025], [5.874, 2.159, 20.021], [1.501, 7.728, 20.376], [1.488, 0.304, 20.359], [1.498, 4.017, 20.364], [2.794, 5.875, 21.161], [2.79, 9.578, 21.152], [2.78, 2.157, 21.137], [6.279, 7.728, 21.506], [6.263, 0.301, 21.489], [6.26, 4.02, 21.496], [0.175, 5.87, 21.558], [0.176, 9.576, 21.567], [0.164, 2.16, 21.536], [4.868, 5.9, 22.606], [4.859, 9.559, 22.598], [4.854, 2.153, 22.56], [2.35, 7.727, 22.935], [2.331, 0.301, 22.899], [2.339, 4.013, 22.903]]}, "structure_relaxed_in_r2scan": {"lattice_angstrom": [[7.861, 0.0, 0.0], [0.0, 11.122, 0.0], [1.816, 2.935, 42.066]], "species": ["Ti", "Ti", "Si", "Ti", "Si", "Si", "Si", "Si", "Si", "Si", "Si", "Si", "Si", "Si", "Si", "Ti", "Ti", "Ti", "Ti", "Ti", "Ti", "Ti", "Ti", "Ti", "P", "P", "Ga", "Ga", "P", "P", "Ga", "Ga", "Ga", "As", "As", "Ga", "Ga", "As", "Ga", "As", "P", "P", "P", "Ga", "Ga", "P", "Ga", "Ga", "Ga", "Ga", "Ga", "Ga", "As", "As", "As", "As", "Ga", "P", "Ga", "P", "Ga", "P", "Ga", "P", "As", "Ga", "As", "Ga", "As", "Ga", "As", "Ga", "Ga", "P", "Ga", "P", "Ga", "P", "Ga", "P", "As", "Ga", "As", "Ga", "As", "Ga", "As", "Ga", "Ga", "P", "Ga", "P", "Ga", "P", "Ga", "P", "As", "Ga", "As", "Ga", "As", "Ga", "As", "Ga", "Ga", "P", "Ga", "P", "Ga", "P", "Ga", "P", "As", "As", "As", "Ga", "As", "Ga", "Ga", "Ga", "Ga", "Ga", "Ga", "P", "Ga", "P", "P", "P", "Ga", "Ga", "As", "Ga", "Ti", "Ga", "As", "As", "Si", "As", "As", "Si", "Si", "Ti", "Ti", "Ti", "Ti", "Ti", "Ti", "Ti", "Ti", "Ti", "Ti", "Ti", "Ti", "Si", "Si", "Si", "Si", "Si", "Si", "Si", "Si", "Si", "Si", "Si", "Si", "Ti", "Ti", "Ti", "Ti", "Ti", "Ti", "Ti", "Ti", "Ti", "Ti", "Ti", "Ti", "Si", "Si", "Si", "Si", "Si", "Si", "Si", "Si", "Si", "Si", "Si", "Si", "Ti", "Ti", "Ti", "Ti", "Ti", "Ti", "Ti", "Ti", "Ti"], "cartesian_positions_angstrom": [[5.281, 8.48, -18.141], [5.279, 1.109, -18.142], [7.03, 10.339, -18.092], [5.296, 4.795, -18.094], [7.047, 2.949, -18.079], [7.062, 6.638, -18.051], [2.681, 1.1, -17.75], [2.628, 8.502, -17.716], [2.637, 4.803, -17.686], [3.97, 10.342, -16.975], [3.948, 6.64, -16.96], [3.951, 2.994, -16.878], [7.455, 1.083, -16.66], [7.5, 8.497, -16.588], [7.5, 4.753, -16.495], [1.325, 10.4, -16.538], [1.356, 2.906, -16.476], [1.353, 6.656, -16.455], [6.059, 2.852, -15.56], [6.068, 10.326, -15.565], [5.995, 6.652, -15.586], [3.653, 1.076, -15.318], [3.567, 8.458, -15.275], [3.491, 4.944, -15.08], [1.563, 1.726, -14.164], [5.667, 8.415, -13.964], [0.121, 6.032, -13.994], [0.082, 11.013, -13.873], [2.302, 6.896, -13.842], [5.67, 1.18, -13.749], [5.714, 4.816, -13.743], [3.958, 10.467, -13.523], [1.921, 2.725, -12.04], [7.79, 4.202, -11.984], [3.945, 4.189, -12.012], [5.82, 2.569, -11.773], [2.017, 8.145, -11.746], [0.2, 9.785, -11.743], [6.007, 8.501, -11.64], [3.908, 9.638, -11.335], [1.97, 1.535, -9.877], [5.93, 6.921, -9.871], [1.953, 6.831, -9.801], [3.961, 5.566, -9.938], [7.836, 5.525, -9.888], [5.944, 1.351, -9.753], [0.108, 11.195, -9.788], [3.882, 11.3, -9.645], [5.901, 8.29, -7.895], [1.972, 8.251, -7.866], [1.978, 2.792, -7.867], [5.917, 2.727, -7.826], [3.97, 4.182, -7.905], [7.855, 4.174, -7.86], [0.026, 9.716, -7.858], [3.919, 9.726, -7.794], [7.874, 0.042, -5.898], [5.901, 6.963, -5.905], [7.86, 5.618, -5.9], [5.903, 1.378, -5.878], [3.928, 0.055, -5.863], [1.974, 6.938, -5.888], [3.947, 5.605, -5.916], [1.97, 1.404, -5.911], [7.861, 9.732, -3.931], [5.896, 8.293, -3.931], [7.861, 4.171, -3.931], [5.896, 2.732, -3.931], [3.93, 9.732, -3.931], [1.965, 8.293, -3.931], [3.93, 4.171, -3.931], [1.965, 2.732, -3.931], [7.861, 0.049, -1.965], [5.896, 6.951, -1.965], [7.861, 5.61, -1.965], [5.896, 1.39, -1.965], [3.93, 0.049, -1.965], [1.965, 6.951, -1.965], [3.93, 5.61, -1.965], [1.965, 1.39, -1.965], [7.861, 9.732, 0.0], [5.896, 8.293, 0.0], [7.861, 4.171, 0.0], [5.896, 2.732, 0.0], [3.93, 9.732, 0.0], [1.965, 8.293, 0.0], [3.93, 4.171, 0.0], [1.965, 2.732, 0.0], [7.861, 0.049, 1.965], [5.896, 6.951, 1.965], [7.861, 5.61, 1.965], [5.896, 1.39, 1.965], [3.93, 0.049, 1.965], [1.965, 6.951, 1.965], [3.93, 5.61, 1.965], [1.965, 1.39, 1.965], [7.861, 9.732, 3.931], [5.896, 8.293, 3.931], [7.861, 4.171, 3.931], [5.896, 2.732, 3.931], [3.93, 9.732, 3.931], [1.965, 8.293, 3.931], [3.93, 4.171, 3.931], [1.965, 2.732, 3.931], [7.859, 0.009, 5.911], [5.881, 7.016, 5.942], [7.835, 5.664, 5.874], [5.87, 1.313, 5.86], [3.896, -0.026, 5.962], [1.97, 6.961, 5.891], [3.947, 5.635, 5.886], [1.957, 1.352, 5.859], [-0.021, 4.167, 7.772], [3.927, 4.158, 7.805], [0.013, 9.723, 7.924], [5.896, 2.75, 7.705], [3.877, 9.721, 8.06], [1.946, 2.743, 7.752], [1.916, 8.198, 7.922], [5.882, 8.31, 7.992], [0.202, 11.383, 9.704], [3.865, 0.407, 9.772], [3.848, 5.441, 9.879], [1.788, 6.676, 9.782], [7.578, 5.263, 9.931], [6.027, 1.499, 9.773], [5.808, 6.864, 9.908], [1.965, 1.774, 9.859], [6.364, 3.407, 11.419], [2.266, 8.1, 11.569], [0.144, 9.834, 11.766], [3.662, 4.086, 11.939], [6.05, 0.34, 12.08], [6.324, 7.527, 12.169], [3.382, 0.495, 12.323], [4.853, 9.39, 13.09], [4.859, 2.308, 13.164], [4.792, 5.905, 13.295], [0.41, 4.072, 13.418], [0.45, 0.432, 13.458], [0.564, 7.638, 13.519], [2.194, 2.322, 13.629], [2.22, 9.639, 13.587], [2.229, 5.791, 13.679], [6.926, 2.184, 14.553], [6.972, 9.6, 14.563], [6.943, 5.867, 14.654], [4.341, 0.304, 14.885], [4.296, 4.007, 14.987], [4.286, 7.746, 15.01], [1.19, 0.328, 15.926], [1.198, 4.021, 15.994], [1.206, 7.719, 15.981], [2.944, 2.153, 16.05], [2.935, 9.605, 16.056], [2.938, 5.87, 16.106], [6.426, 0.311, 16.322], [6.425, 7.738, 16.338], [6.412, 4.019, 16.36], [7.726, 5.878, 17.184], [7.737, 9.585, 17.154], [7.726, 2.168, 17.155], [3.352, 7.74, 17.526], [3.359, 0.315, 17.494], [3.356, 4.01, 17.526], [5.108, 5.885, 17.594], [5.108, 9.582, 17.562], [5.108, 2.158, 17.561], [1.952, 5.875, 18.614], [1.954, 9.589, 18.6], [1.951, 2.161, 18.601], [7.289, 7.734, 18.921], [7.28, 0.312, 18.904], [7.283, 4.02, 18.931], [4.139, 7.734, 19.967], [4.135, 0.312, 19.944], [4.134, 4.02, 19.963], [5.885, 5.88, 20.031], [5.889, 9.582, 20.016], [5.883, 2.165, 20.013], [1.51, 7.728, 20.359], [1.505, 0.311, 20.342], [1.514, 4.022, 20.352], [2.82, 5.88, 21.163], [2.811, 9.581, 21.15], [2.808, 2.162, 21.147], [6.307, 7.735, 21.5], [6.296, 0.309, 21.482], [6.285, 4.02, 21.492], [0.188, 5.868, 21.544], [0.191, 9.586, 21.547], [0.184, 2.167, 21.526], [4.904, 5.898, 22.603], [4.892, 9.581, 22.584], [4.892, 2.148, 22.573], [2.389, 7.731, 22.919], [2.379, 0.303, 22.888], [2.385, 4.021, 22.895]]}}, {"contact_face": "(010)", "contact_strains_percent": [4.7, -3.5], "area_angstrom2": 65.6, "formula": "As21Ga43P21Si31Ti33", "electron_barrier_eV": 0.78, "hole_barrier_eV": 1.03, "interface_energy_J_per_m2": 1.47, "k_mesh": [4, 4, 1], "largest_force_eV_per_angstrom": 0.079, "relaxation_settled": true, "thickest_mixed_layer_angstrom": 0.1, "contact_atoms": 64, "contact_atoms_over_3.6_angstrom_from_the_semiconductors": 46, "structure_from_the_learned_potential": {"lattice_angstrom": [[3.93, 5.561, 0.0], [-7.861, 5.561, 0.0], [-4.353, 0.108, 42.543]], "species": ["Ti", "Si", "Ti", "Si", "Ti", "Ti", "Si", "Si", "Ti", "Ti", "Ti", "Si", "Ti", "Si", "Si", "Ga", "As", "Ga", "As", "Ga", "Ga", "As", "P", "P", "P", "Ga", "Ga", "Ga", "Ga", "Ga", "Ga", "As", "As", "As", "Ga", "P", "Ga", "P", "Ga", "P", "As", "Ga", "As", "Ga", "As", "Ga", "Ga", "P", "Ga", "P", "Ga", "P", "As", "Ga", "As", "Ga", "As", "Ga", "Ga", "P", "Ga", "P", "Ga", "P", "As", "Ga", "As", "Ga", "As", "Ga", "Ga", "P", "Ga", "P", "Ga", "P", "As", "As", "As", "Ga", "Ga", "Ga", "Ga", "Ga", "Ga", "P", "P", "P", "As", "Ga", "As", "Ga", "Ga", "As", "Ga", "P", "Ga", "P", "P", "Ti", "Ga", "Si", "Si", "Si", "Si", "Ti", "Ti", "Ti", "Ti", "Ti", "Ti", "Ti", "Si", "Si", "Ti", "Si", "Si", "Ti", "Ti", "Ti", "Ti", "Si", "Si", "Si", "Si", "Ti", "Ti", "Si", "Si", "Si", "Si", "Ti", "Ti", "Ti", "Ti", "Ti", "Ti", "Si", "Si", "Si", "Si", "Ti", "Ti", "Si", "Si", "Si", "Si", "Ti", "Ti"], "cartesian_positions_angstrom": [[-5.476, 7.823, -15.912], [-1.857, 2.255, -15.886], [-0.54, 8.496, -15.858], [-5.768, 5.114, -15.856], [3.453, 5.723, -15.824], [-1.563, 5.039, -15.801], [-3.014, 7.338, -15.787], [0.977, 4.458, -15.714], [-3.999, 5.67, -14.141], [0.855, 6.38, -14.105], [-2.945, 9.312, -14.113], [-2.736, 3.46, -14.09], [-0.179, 2.887, -14.046], [-1.62, 6.975, -13.899], [-6.373, 6.501, -13.882], [3.148, 5.73, -13.192], [0.196, 4.487, -12.066], [-6.044, 8.124, -11.866], [-3.882, 4.355, -11.852], [-1.868, 2.764, -11.811], [-1.732, 8.234, -11.754], [-3.973, 9.484, -11.69], [-5.957, 6.912, -9.832], [2.01, 6.98, -9.839], [-1.922, 6.95, -9.805], [0.048, 5.616, -9.861], [-3.931, 5.662, -9.816], [-3.948, 11.106, -9.782], [-5.918, 8.261, -7.856], [-1.956, 2.741, -7.854], [-1.933, 8.308, -7.84], [0.014, 4.172, -7.898], [-3.911, 4.19, -7.874], [-3.943, 9.683, -7.831], [-3.924, 5.608, -5.888], [-1.956, 6.948, -5.897], [-0.007, 0.037, -5.884], [-5.903, 6.934, -5.894], [0.008, 5.605, -5.901], [1.97, 6.954, -5.902], [-3.93, 4.171, -3.931], [-1.965, 8.293, -3.931], [-3.93, 9.732, -3.931], [-5.896, 8.293, -3.931], [0.0, 4.171, -3.931], [-1.965, 2.732, -3.931], [-3.93, 5.61, -1.965], [-1.965, 6.951, -1.965], [0.0, 0.049, -1.965], [-5.896, 6.951, -1.965], [0.0, 5.61, -1.965], [1.965, 6.951, -1.965], [-3.93, 4.171, 0.0], [-1.965, 8.293, 0.0], [-3.93, 9.732, 0.0], [-5.896, 8.293, 0.0], [0.0, 4.171, 0.0], [-1.965, 2.732, 0.0], [-3.93, 5.61, 1.965], [-1.965, 6.951, 1.965], [0.0, 0.049, 1.965], [-5.896, 6.951, 1.965], [0.0, 5.61, 1.965], [1.965, 6.951, 1.965], [-3.93, 4.171, 3.931], [-1.965, 8.293, 3.931], [-3.93, 9.732, 3.931], [-5.896, 8.293, 3.931], [0.0, 4.171, 3.931], [-1.965, 2.732, 3.931], [-3.939, 5.604, 5.89], [-1.97, 6.941, 5.898], [-0.002, 0.034, 5.902], [-5.901, 6.945, 5.91], [0.001, 5.607, 5.88], [1.965, 6.943, 5.883], [0.002, 4.167, 7.847], [-3.938, 4.145, 7.858], [-3.937, 9.723, 7.892], [-1.956, 2.73, 7.825], [-1.984, 8.283, 7.854], [-5.897, 8.284, 7.876], [-3.959, 5.617, 9.78], [0.015, 5.623, 9.785], [-3.943, 11.12, 9.886], [1.972, 6.942, 9.772], [-1.978, 6.927, 9.834], [-5.915, 6.923, 9.862], [0.054, 4.149, 11.708], [-1.895, 2.743, 11.684], [-3.952, 4.135, 11.778], [-2.066, 8.298, 11.754], [-5.853, 8.282, 11.806], [-3.962, 9.799, 11.945], [0.17, 5.463, 13.707], [1.89, 7.134, 13.679], [-4.095, 5.666, 13.746], [-1.946, 6.776, 13.718], [-5.678, 7.399, 14.058], [-0.241, 8.487, 14.222], [-4.339, 10.794, 14.327], [-2.383, 8.083, 15.74], [0.536, 1.884, 15.809], [-3.306, 4.601, 15.872], [1.444, 5.143, 15.887], [-5.875, 5.152, 15.864], [-4.889, 8.679, 16.036], [-1.98, 2.339, 16.073], [-0.997, 5.906, 16.102], [-0.535, 8.596, 17.652], [-3.403, 6.52, 17.666], [3.389, 5.845, 17.686], [-5.895, 7.001, 17.68], [-3.083, 9.302, 17.711], [0.498, 3.669, 17.745], [-1.938, 4.243, 17.766], [0.794, 6.454, 17.774], [-1.967, 2.377, 19.548], [-5.901, 5.17, 19.535], [-0.952, 5.834, 19.55], [-4.867, 8.596, 19.496], [-3.464, 4.618, 19.511], [0.485, 1.817, 19.516], [-2.272, 7.971, 19.502], [1.664, 5.161, 19.532], [-3.426, 6.485, 21.307], [0.497, 3.697, 21.318], [0.811, 6.465, 21.326], [-3.125, 9.242, 21.311], [-1.957, 4.251, 21.318], [-5.875, 7.037, 21.313], [-0.526, 8.595, 21.313], [3.412, 5.816, 21.323], [-1.965, 2.391, 23.114], [-5.9, 5.162, 23.106], [-0.948, 5.82, 23.112], [-4.875, 8.599, 23.114], [-3.449, 4.617, 23.11], [0.485, 1.838, 23.111], [-2.28, 7.95, 23.116], [1.659, 5.171, 23.114], [-3.449, 6.452, 24.911], [0.491, 3.703, 24.904], [0.798, 6.479, 24.889], [-3.124, 9.257, 24.898], [-1.963, 4.27, 24.931], [-5.894, 7.021, 24.92], [-0.513, 8.621, 24.908], [3.414, 5.837, 24.912]]}, "structure_relaxed_in_r2scan": {"lattice_angstrom": [[3.93, 5.561, 0.0], [-7.861, 5.561, 0.0], [-4.358, 0.119, 42.577]], "species": ["Ti", "Si", "Ti", "Si", "Ti", "Ti", "Si", "Si", "Ti", "Ti", "Ti", "Si", "Ti", "Si", "Si", "Ga", "As", "Ga", "As", "Ga", "Ga", "As", "P", "P", "P", "Ga", "Ga", "Ga", "Ga", "Ga", "Ga", "As", "As", "As", "Ga", "P", "Ga", "P", "Ga", "P", "As", "Ga", "As", "Ga", "As", "Ga", "Ga", "P", "Ga", "P", "Ga", "P", "As", "Ga", "As", "Ga", "As", "Ga", "Ga", "P", "Ga", "P", "Ga", "P", "As", "Ga", "As", "Ga", "As", "Ga", "Ga", "P", "Ga", "P", "Ga", "P", "As", "As", "As", "Ga", "Ga", "Ga", "Ga", "Ga", "Ga", "P", "P", "P", "As", "Ga", "As", "Ga", "Ga", "As", "Ga", "P", "Ga", "P", "P", "Ti", "Ga", "Si", "Si", "Si", "Si", "Ti", "Ti", "Ti", "Ti", "Ti", "Ti", "Ti", "Si", "Si", "Ti", "Si", "Si", "Ti", "Ti", "Ti", "Ti", "Si", "Si", "Si", "Si", "Ti", "Ti", "Si", "Si", "Si", "Si", "Ti", "Ti", "Ti", "Ti", "Ti", "Ti", "Si", "Si", "Si", "Si", "Ti", "Ti", "Si", "Si", "Si", "Si", "Ti", "Ti"], "cartesian_positions_angstrom": [[-5.483, 7.806, -15.882], [-1.845, 2.281, -15.893], [-0.533, 8.457, -15.846], [-5.765, 5.088, -15.862], [3.455, 5.736, -15.805], [-1.564, 5.029, -15.814], [-3.01, 7.365, -15.792], [0.961, 4.444, -15.733], [-3.98, 5.657, -14.169], [0.864, 6.371, -14.115], [-2.934, 9.313, -14.075], [-2.73, 3.452, -14.086], [-0.167, 2.853, -14.025], [-1.632, 6.932, -13.893], [-6.364, 6.48, -13.878], [3.173, 5.743, -13.175], [0.197, 4.555, -12.086], [-6.087, 8.145, -11.876], [-3.882, 4.349, -11.847], [-1.844, 2.791, -11.798], [-1.755, 8.219, -11.77], [-3.992, 9.484, -11.665], [-5.963, 6.928, -9.826], [2.0, 6.991, -9.816], [-1.926, 6.951, -9.799], [0.049, 5.616, -9.858], [-3.944, 5.674, -9.822], [-3.955, 11.119, -9.796], [-5.923, 8.263, -7.861], [-1.96, 2.746, -7.852], [-1.941, 8.309, -7.85], [0.011, 4.179, -7.884], [-3.918, 4.2, -7.872], [-3.949, 9.694, -7.839], [-3.926, 5.611, -5.896], [-1.958, 6.957, -5.892], [-0.008, 0.037, -5.896], [-5.903, 6.939, -5.888], [0.004, 5.61, -5.906], [1.969, 6.959, -5.893], [-3.93, 4.171, -3.931], [-1.965, 8.293, -3.931], [-3.93, 9.732, -3.931], [-5.896, 8.293, -3.931], [0.0, 4.171, -3.931], [-1.965, 2.732, -3.931], [-3.93, 5.61, -1.965], [-1.965, 6.951, -1.965], [0.0, 0.049, -1.965], [-5.896, 6.951, -1.965], [0.0, 5.61, -1.965], [1.965, 6.951, -1.965], [-3.93, 4.171, 0.0], [-1.965, 8.293, 0.0], [-3.93, 9.732, 0.0], [-5.896, 8.293, 0.0], [0.0, 4.171, 0.0], [-1.965, 2.732, 0.0], [-3.93, 5.61, 1.965], [-1.965, 6.951, 1.965], [0.0, 0.049, 1.965], [-5.896, 6.951, 1.965], [0.0, 5.61, 1.965], [1.965, 6.951, 1.965], [-3.93, 4.171, 3.931], [-1.965, 8.293, 3.931], [-3.93, 9.732, 3.931], [-5.896, 8.293, 3.931], [0.0, 4.171, 3.931], [-1.965, 2.732, 3.931], [-3.937, 5.599, 5.901], [-1.966, 6.94, 5.888], [0.0, 0.031, 5.904], [-5.899, 6.944, 5.9], [0.004, 5.603, 5.888], [1.969, 6.941, 5.872], [0.008, 4.161, 7.839], [-3.929, 4.14, 7.86], [-3.934, 9.716, 7.872], [-1.949, 2.719, 7.823], [-1.978, 8.275, 7.849], [-5.895, 8.27, 7.88], [-3.946, 5.609, 9.794], [0.022, 5.609, 9.79], [-3.938, 11.105, 9.874], [1.982, 6.932, 9.754], [-1.964, 6.921, 9.805], [-5.909, 6.91, 9.849], [0.06, 4.13, 11.695], [-1.877, 2.712, 11.683], [-3.928, 4.13, 11.783], [-2.04, 8.308, 11.721], [-5.84, 8.263, 11.805], [-3.946, 9.788, 11.919], [0.132, 5.457, 13.694], [1.892, 7.081, 13.652], [-4.073, 5.677, 13.758], [-1.943, 6.777, 13.62], [-5.719, 7.361, 14.075], [-0.227, 8.44, 14.237], [-4.32, 10.776, 14.34], [-2.375, 8.135, 15.742], [0.481, 1.937, 15.818], [-3.322, 4.616, 15.895], [1.454, 5.17, 15.885], [-5.918, 5.197, 15.863], [-4.904, 8.694, 16.021], [-2.017, 2.334, 16.062], [-1.006, 5.943, 16.053], [-0.519, 8.619, 17.651], [-3.398, 6.561, 17.666], [3.381, 5.862, 17.692], [-5.907, 7.021, 17.68], [-3.086, 9.304, 17.716], [0.516, 3.712, 17.77], [-1.924, 4.252, 17.751], [0.775, 6.44, 17.773], [-1.996, 2.381, 19.556], [-5.913, 5.185, 19.532], [-0.956, 5.834, 19.555], [-4.873, 8.594, 19.494], [-3.457, 4.647, 19.506], [0.476, 1.838, 19.515], [-2.255, 7.998, 19.508], [1.673, 5.19, 19.547], [-3.413, 6.514, 21.311], [0.503, 3.712, 21.322], [0.794, 6.468, 21.352], [-3.133, 9.252, 21.325], [-1.963, 4.251, 21.335], [-5.88, 7.039, 21.324], [-0.524, 8.62, 21.315], [3.41, 5.853, 21.33], [-1.978, 2.391, 23.15], [-5.909, 5.169, 23.135], [-0.952, 5.816, 23.147], [-4.88, 8.592, 23.146], [-3.446, 4.637, 23.131], [0.486, 1.858, 23.128], [-2.266, 7.972, 23.129], [1.666, 5.186, 23.135], [-3.432, 6.476, 24.942], [0.509, 3.707, 24.92], [0.789, 6.475, 24.93], [-3.137, 9.258, 24.918], [-1.962, 4.259, 24.975], [-5.895, 7.018, 24.95], [-0.52, 8.635, 24.93], [3.416, 5.874, 24.948]]}}], "notes_on_the_results": {"notes": ["in cell 1 the two interfaces together are rich in the semiconductor's anions, as the search could choose among a face's endings and add atoms; a real contact with fewer to draw on could have another barrier", "the search could add or remove atoms at the chemical potentials given, as if from a reservoir, and the interface energy includes what that gained; had the two crystals been their only source, with pure elements left over or the alloy's proportions shifted, the same cells would give 1.91 J/m², or less if those elements reacted in turn"]}, "run_times": ["structure search with the learned potential PET-MAD, 3 runs (148 to 198 atoms): 683 to 817 s each on 16 vCPUs (AMD EPYC).", "r²SCAN relaxation in our DFT code, 3 runs (148 to 198 atoms): 163 to 236 s each on 16 vCPUs (AMD EPYC).", "r²SCAN single point in our DFT code (148 atoms): 977 s on 16 vCPUs (AMD EPYC).", "r²SCAN single point in our DFT code (198 atoms): 105 s on 60 vCPUs (Intel Xeon).", "r²SCAN single point in our DFT code (149 atoms): 215 s on 16 vCPUs (AMD EPYC)."]}